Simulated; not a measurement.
{"formula": "Y2IrZn16", "space_group": "R3m", "property": "electric field gradients and quadrupole couplings", "method": {"name": "r²SCAN", "program": "dft", "known_error": "In our tests on 74 crystals, 83 quadrupole couplings of various elements lay typically 10% from the measured ones, and within 25% four times in five, though small ones can be far off."}, "notes": ["Spin–orbit coupling is left out, which can move the gradients at and beside Ir. In our tests it moved some heavy elements' by next to nothing, and Bi's in Bi₂Se₃ by over half."], "caution": "Some of these results are doubtful; see the notes after them.", "values": {"sites": null}, "structure": {"cell": {"a": 8.854, "c": 12.953}, "sites": [["Y", "3a", 0, 0, 0], ["Y", "3a", 0, 0, 0.3319], ["Ir", "3a", 0, 0, 0.5609], ["Zn", "3a", 0, 0, 0.762], ["Zn", "9b", 0.1642, 0.8358, 0.4931], ["Zn", "9b", 0.1653, 0.8347, 0.1457], ["Zn", "9b", 0.1721, 0.8279, 0.8432], ["Zn", "18c", 0.0455, 0.3784, 0.3256]], "relaxed_in": "r²SCAN", "starting_structure": "a calculated one from the Alexandria database"}, "ground_state": {"method": "r²SCAN", "program": "dft", "energy_above_hull_meV_per_atom": 14, "magnetic_order": "none"}, "notes_on_the_results": {"notes": ["The gradients are for atoms at rest. Vzz is the tensor's principal value of largest size, in 10²¹ V/m², and η its asymmetry. C_Q is the size of eQVzz/h, for ¹⁹¹Ir, which has spin 3/2 and Q = +816 mb (Stone, IAEA, INDC(NDS)-0833, 2021). A site's number counts its element's sites in the structure's order. None is given as a value, since a gradient at Ir didn't settle.", "The gradient at Ir didn't settle, since its Vzz of about −0.53 changes by 0.54 on a coarser mesh of k-points.", "Vzz at other sites: Y1 +0.25, Y2 −3.61, Zn1 −5.25, Zn2 −2.56 (with η = 0.99, so of unsure sign), Zn3 −3.67, Zn4 +1.97 (with η = 0.88, so of unsure sign), Zn5 +2.57 (with η = 0.85, so of unsure sign). Vzz at Y1 is unsure, since it changes much with the k-points.", "At another element's site that isn't called unsure, a coarser mesh of k-points may change the gradient by up to a quarter, or by 0.04 × 10²¹ V/m² where it is small."]}, "run_times": {"this_property": ["r²SCAN single point with electric field gradients, 2 runs (19 atoms, 800 eV cutoff): 2.9 min (400 k-points) and 3.9 min (704 k-points) on 16 vCPUs (Intel Xeon)."]}}